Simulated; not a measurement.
{"guest": "Ta", "face": "Ir(111)", "about": "Ta in place of Ir, from the face inwards. That bears on whether it gathers at the face of a growing film of Ir, or is buried in it. The face was cut from the crystal with a = 3.86 Å.", "method": "Plane-wave PAW DFT in VASP 6.6.1, with its usual datasets at 450 eV. rev-vdW-DF2 made the structures, from the proposals of the learned potential PET-MAD. RPBE, BEEF-vdW and r²SCAN+rVV10 are single points on those, with all lengths scaled to each one's own lattice. The face is an ideal one, in a small cell with no other defect, and energies are electronic unless they say otherwise. The slab is Ir54, 11.1 Å thick with its lowest 18 atoms held, in a cell of 0.58 nm² by 24.6 Å. Its k-mesh is 3×3 for structures and 4×4 shifted for energies, which are extrapolated from a Gaussian smearing of 0.2 eV, and have a dipole correction. The slab's runs have no spin, and each state was tested for a magnet from one start in rev-vdW-DF2. Against rev-vdW-DF2's, lengths are +0.7% in RPBE, +0.6% in BEEF-vdW, -0.4% in r²SCAN+rVV10. The guest is counted from solid Ta, and the atom that it replaces from solid Ir.", "search": "One Ir atom was replaced in each of 3 of its planes. At each site, PET-MAD relaxed 32 starts up to 1.5 Å off the site, and DFT the lowest one or two that stayed within 2.4 Å of it and left the other atoms on theirs. Any structure in which whole planes of the film had slid was set aside, even if lower, since these values are for the unfaulted film. The guest may be lower between the atoms, on top of the face, or where a neighbour has filled the site, none of which is sought here, and nor is any barrier.", "known_errors": ["Our check against measurements, mostly quoted ones, had only lone atoms in pure metals, with no halogen and only two on a lattice site. It added the interstitials' zero-point energies. For the deepest H's energy against the enthalpy of solution in the bulk, in 14 cases (H), rev-vdW-DF2 was off by a mean 0.11 eV (24% of their mean size), and by 21% in the changes between them, which met our mark. The first figure is 42% in RPBE, 52% in BEEF-vdW and 23% in r²SCAN+rVV10. For the face's state against the deepest, beside the enthalpy of segregation, in 15 cases (C, S, Si and H), rev-vdW-DF2 was off by a mean 0.29 eV (23% of their mean size), and by 56% in the changes between them, which missed our mark. The first figure is 25% in RPBE, 25% in BEEF-vdW and 30% in r²SCAN+rVV10. Those on a lattice site were off by 0.70 eV (50%) and 0.75 eV (79%), against measurements that we had marked beforehand as weak.", "In random samples, the differences between a case's states and tops moved by a mean 0.01 eV (1% of their mean size) and at most 0.10 eV, in 174 cases, with two more k-points each way in rev-vdW-DF2. Lone atoms' formation energies then moved by a mean 0.01 eV (1% of their mean size) and at most 0.14 eV, in 171 cases. The Bader charges' grid wasn't tested.", "Our DFT code, a second code with its own datasets, differed on the energies between states and tops by a mean 0.02 eV (1% of their mean size) and at most 0.14 eV, in 122 cases, and in r²SCAN+rVV10 by a mean 0.02 eV (1% of their mean size) and at most 0.15 eV, in 122 cases. It didn't repeat the formation energies.", "On lattice sites, a larger slab moved those differences in rev-vdW-DF2 by a mean 0.11 eV (13% of their mean size) and at most 0.53 eV, in 18 cases, and the formation energies by a mean 0.09 eV (5% of their mean size) and at most 0.59 eV, in 20 cases.", "Between the atoms, a larger slab moved those differences in rev-vdW-DF2 by a mean 0.08 eV (4% of their mean size) and at most 0.37 eV, in 9 cases, and the formation energies by a mean 0.05 eV (4% of their mean size) and at most 0.20 eV, in 9 cases.", "With three times the starts, on the same potential, 1 of 119 states and 1 of 15 tops were new or over 0.05 eV lower."], "sites": [{"site_under_the_outermost_atoms_Å": 0.0, "the_guest_lies": "in the site", "formation_energy_eV": {"rev-vdW-DF2": -1.99, "RPBE": -1.88, "BEEF-vdW": -1.85, "r²SCAN+rVV10": -2.14, "range": "0.29 eV, 15% of their mean size", "signs": "agree"}, "energy_over_that_at_4.4_Å_eV": {"rev-vdW-DF2": 0.25, "RPBE": 0.32, "BEEF-vdW": 0.37, "r²SCAN+rVV10": 0.25, "range": "0.12 eV, 40% of their mean size", "signs": "agree"}, "in_rev-vdW-DF2": {"move_off_the_site_Å": 0.07, "height_over_the_clean_face's_outermost_atoms_Å": 0.07, "nearest_neighbours_Å": {"Ir": [2.71, 2.71, 2.71, 2.73, 2.73, 2.73, 2.73, 2.73, 2.73]}, "bader_charge_e": 1.47, "largest_move_of_a_film_atom_Å": 0.04, "it_and_its_neighbours_Å": "Ta 0.00 0.00 0.07; Ir 0.00 -1.56 -2.15; Ir 1.35 0.78 -2.15; Ir -1.35 0.78 -2.15; Ir -1.38 -2.36 0.01; Ir 1.38 -2.36 0.01; Ir 1.36 2.37 0.01; Ir 2.73 -0.01 0.01; Ir -2.73 -0.01 0.01; Ir -1.36 2.37 0.01"}}, {"site_under_the_outermost_atoms_Å": 2.2, "the_guest_lies": "in the site", "formation_energy_eV": {"rev-vdW-DF2": -2.85, "RPBE": -2.81, "BEEF-vdW": -2.84, "r²SCAN+rVV10": -3.08, "range": "0.27 eV, 9% of their mean size", "signs": "agree"}, "energy_over_that_at_4.4_Å_eV": {"rev-vdW-DF2": -0.61, "RPBE": -0.62, "BEEF-vdW": -0.62, "r²SCAN+rVV10": -0.68, "range": "0.07 eV, 11% of their mean size", "signs": "agree"}, "in_rev-vdW-DF2": {"move_off_the_site_Å": 0.08, "height_over_the_clean_face's_outermost_atoms_Å": -2.11, "nearest_neighbours_Å": {"Ir": [2.66, 2.66, 2.66, 2.7, 2.7, 2.7, 2.7, 2.7, 2.7, 2.79, 2.79, 2.79]}, "bader_charge_e": 1.62, "largest_move_of_a_film_atom_Å": 0.05, "it_and_its_neighbours_Å": "Ta 0.00 0.00 -2.11; Ir 0.00 1.56 0.05; Ir 1.35 -0.78 0.05; Ir -1.35 -0.78 0.05; Ir -2.70 0.00 -2.18; Ir 1.35 2.34 -2.18; Ir 2.70 0.00 -2.18; Ir -1.35 -2.34 -2.18; Ir -1.35 2.34 -2.18; Ir 1.35 -2.34 -2.18; Ir 0.00 -1.57 -4.41; Ir -1.36 0.79 -4.41; Ir 1.36 0.79 -4.41"}}, {"site_under_the_outermost_atoms_Å": 4.4, "the_guest_lies": "in the site", "formation_energy_eV": {"rev-vdW-DF2": -2.24, "RPBE": -2.19, "BEEF-vdW": -2.22, "r²SCAN+rVV10": -2.39, "range": "0.20 eV, 9% of their mean size", "signs": "agree"}, "in_rev-vdW-DF2": {"move_off_the_site_Å": 0.02, "height_over_the_clean_face's_outermost_atoms_Å": -4.38, "nearest_neighbours_Å": {"Ir": [2.71, 2.71, 2.71, 2.71, 2.71, 2.71, 2.74, 2.74, 2.74, 2.74, 2.74, 2.74]}, "bader_charge_e": 1.57, "largest_move_of_a_film_atom_Å": 0.06, "it_and_its_neighbours_Å": "Ta 0.00 0.00 -4.38; Ir -2.71 0.00 -4.38; Ir 1.36 -2.34 -4.38; Ir -1.35 2.34 -4.38; Ir -1.36 -2.34 -4.38; Ir 2.71 0.00 -4.38; Ir 1.35 2.34 -4.38; Ir 1.36 -0.79 -2.14; Ir -1.36 -0.79 -2.14; Ir 0.00 1.57 -2.14; Ir -1.36 0.79 -6.63; Ir 1.36 0.79 -6.63; Ir 0.00 -1.58 -6.63"}}], "run_times": ["rev-vdW-DF2 single points on a crystal at several volumes in VASP, 2 runs (1 atoms): 359 to 398 s each on 16 vCPUs (AMD EPYC).", "RPBE single points on a crystal at several volumes in VASP, 2 runs (1 atoms): 25 to 35 s each on 16 vCPUs (AMD EPYC).", "BEEF-vdW single points on a crystal at several volumes in VASP, 2 runs (1 atoms): 226 to 386 s each on 16 vCPUs (AMD EPYC, Intel Xeon).", "r²SCAN+rVV10 single points on a crystal at several volumes in VASP, 2 runs (1 atoms): 80 to 97 s each on 16 vCPUs (AMD EPYC).", "a search with the learned potential PET-MAD, 4 runs (54 atoms): 38 to 49 s each on 16 vCPUs (AMD EPYC, Intel Xeon).", "rev-vdW-DF2 relaxation of a slab in VASP, with the learned potential PET-MAD choosing the steps, 5 runs (54 atoms): 700 to 1,150 s each on 16 vCPUs (AMD EPYC).", "rev-vdW-DF2 single point on a slab in VASP, with Bader's charges by critic2, 4 runs (54 atoms): 373 to 591 s each on 16 vCPUs (AMD EPYC, Intel Xeon).", "RPBE, BEEF-vdW and r²SCAN+rVV10 single points on a slab in VASP, 4 runs (54 atoms): 1,779 to 2,779 s each on 16 vCPUs (AMD EPYC, Intel Xeon).", "rev-vdW-DF2 test for spin in VASP, 4 runs (54 atoms): 1,335 to 2,224 s each on 16 vCPUs (AMD EPYC, Intel Xeon)."]}